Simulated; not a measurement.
{"formula": "Er2CI2", "space_group": "P-3m1", "property": "band gap", "method": {"name": "HSE06, without phonons or spin–orbit coupling, but for the values that name the coupling", "program": "our DFT code", "known_error": "In our tests on six semiconductors with 4f electrons in the core, HSE06's gap was narrower than the measured one, mostly an edge of absorption, by 0.35 eV on average and by up to 0.6."}, "notes": ["Real 4f levels can lie within the gap, and absorb light below it.", "The remaining notes are on the crystal's structure and ground state.", "Er is calculated as trivalent, with its 4f electrons held in the core, so their moment and levels are left out. Its PAW file is pslibrary's, regenerated with an added f projector that was set by agreement with VASP.", "The ground state's values with spin–orbit coupling are our DFT code's without it, plus the changes that VASP finds in r²SCAN, since our DFT code can't add it with our PAW files that hold 4f electrons in the core."], "caution": "The crystal's structure or ground state is in some doubt; see the notes after the results.", "structure": {"cell": {"a": 3.807, "c": 10.377}, "sites": [["Er", "2d", "1/3", "2/3", 0.1234], ["C", "1a", 0, 0, 0], ["I", "2d", "1/3", "2/3", 0.671]], "relaxed_in": "r²SCAN+rVV10", "starting_structure": "a calculated one, made by putting other elements into a structure from the Materials Project or the Crystallography Open Database and relaxing it with the learned potential PET-OMat"}, "values": {"band_gap_eV": 1.06, "gap_type": "indirect", "valence_top_at": "Γ", "conduction_bottom_at": "M", "least_direct_gap_eV": 1.62, "least_direct_gap_at": "M", "band_gap_with_spin_orbit_eV": 0.78, "least_direct_gap_with_spin_orbit_eV": 1.56}, "ground_state": {"method": "r²SCAN+rVV10", "program": "our DFT code", "energy_above_hull_meV_per_atom": 0, "band_gap_eV": 0.69, "band_gap_with_spin_orbit_eV": 0.41, "magnetic_order_without_4f_moments": "none"}, "notes_on_the_results": {"notes": ["The gap with spin–orbit coupling is HSE06's, less the 0.28 eV that the coupling takes from the gap in VASP's r²SCAN on this structure. That is only an estimate, and may be too wide, since VASP's band edges weren't searched for. The least direct gap with it is estimated in the same way. The coupling can't be added in our DFT code, since our PAW files with 4f electrons in the core are only scalar-relativistic.", "The remaining notes are on the crystal's structure and ground state.", "The ground state's band edges weren't searched for again with spin–orbit coupling, so its gap with that may be too wide."]}, "run_times": {"this_property": ["Our DFT code, HSE06 single point with band energies (5 atoms, 144 k-points, bands at 3 k-points): 46 s on 16 vCPUs (AMD EPYC)."]}}